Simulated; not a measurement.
{"reaction": "Ir(EtCp)(CO)2 → Ir(EtCp)(CO) + CO", "what": "Loss of CO from dicarbonyl(ethylcyclopentadienyl)iridium as a neutral molecule, in the gas", "ligands": {"EtCp": "ethylcyclopentadienyl", "CO": "carbonyl"}, "about": "Each species is calculated as one uncharged molecule in vacuum, in its lowest form found, whatever its form in a real solid, liquid or vapour. Molecules are chosen to fill series, and some have never been made.", "series": ["Loss of CO from Ir(CO)2Z as a neutral molecule, in the gas"], "method": {"program": "The DFT code, in Gaussian basis sets, with all electrons and scalar relativity (X2C).", "structures": "Shapes, conformers and spins were searched with the learned potential OrbMol-v2. The lowest few of each spin were then relaxed in PBE0-D3(BJ), which also gave the harmonic vibrations. That used x2c-TZVPPall on C and H, and the energies' basis on other atoms.", "energies": "Single points on those structures, each with a search for lower electronic states, in x2c-TZVPPall (quadruple zeta from K on) with added diffuse functions, and with no counterpoise correction. Open shells are unrestricted, and so is a singlet where that lowers it. Each species has the spin that is lowest in ωB97M-V, which is the main method. ωB97M(2) is a double hybrid. Its second-order term can fail badly for a partly filled d shell, above all in the first row.", "CCSD(T)": "On restricted Hartree–Fock orbitals, in x2c-TZVPPall, plus MP2's change on going to x2c-QZVPPall with added diffuse functions. Hf to Hg instead have cc-pwCVTZ-PP and cc-pwCVQZ-PP, with core potentials. The valence is correlated, with any shells just under it, and the rest is frozen. It isn't extrapolated to a complete basis.", "thermal_terms": "An ideal gas at 1 bar, of rigid rotors with PBE0-D3(BJ)'s unscaled harmonic vibrations. The entropy of modes under about 100 cm⁻¹ is damped by Grimme's formula. Only one conformer counts, so entropies and free energies of floppy molecules are rough. All the methods share these terms, and the spin–orbit shift.", "charges_and_bond_orders": "Intrinsic charges and spin populations come from the DFT code's own form of intrinsic atomic orbitals, and bond orders are Wiberg–Mayer indices in similar orbitals.", "spin_orbit_coupling": "Its shift is that of self-consistent two-component PBE0, in a triple-zeta basis with spin–orbit core potentials on heavy atoms. A light degenerate radical has its first-order lowering instead, and a free F, Cl or Br atom has its hydride's shift plus that lowering (an atom's from the DFT code's built-in PBE atom)."}, "check_against_measurements": "This reaction counts as unchecked, as the check had too few cases like it. On 25 measured binding enthalpies of neutral ligands (mostly CO on transition metals, and amines and ethers on group 13), ωB97M-V is off by a mean of 13 kJ/mol (12%), and misses the marks that were set beforehand.", "check_of_the_search": "Of 139 random reactions that were searched again, with 2.5 times the effort and other random starts, 0 of 263 species and 2 of 32 saddles came out over 4 kJ/mol lower. The largest fall in a barrier was 41 kJ/mol (13%). The reaction enthalpies moved by a mean of 0.1 kJ/mol (0.04%). That leaves out 1 whose repeat hadn't ended.", "doubts": ["Some of these results are doubtful; see the notes after them."], "products_less_reactants": {"enthalpy_at_298_K_kJ_per_mol": {"ωB97M-V": 270.7, "PBE0-D3(BJ)": 297.2, "r²SCAN-D4": 297.4, "ωB97M(2)": 294.6, "CCSD(T)": 282.3}, "agreement": "The 5 values agree on its sign. They span 27 kJ/mol, or 10% of ωB97M-V's.", "its_parts_kJ_per_mol": {"ωB97M-V electronic energy": 288.1, "spin–orbit shift": -8.6, "PBE0-D3(BJ) zero-point energy": -12.5, "heating to 298 K": 3.7}, "PBE0-D3(BJ)_entropy_at_298_K_J_per_mol_K": 168, "ωB97M-V_Gibbs_energy_at_1_bar_kJ_per_mol": {"298 K": 221, "500 K": 186, "700 K": 151}, "D3(BJ)_dispersion's_part_of_PBE0's_value_kJ_per_mol": 9.6}, "the_broken_bond_in_PBE0-D3(BJ)": {"ligand": "CO", "distances_Å": {"Ir–C": 1.843}, "bond_order": 1.13, "relaxed_force_constant_N_per_m": 441, "ligand's_intrinsic_charge_e": -0.13, "ligand's_Bader_charge_e": -0.19, "electronic_energy_to_part_the_unrelaxed_fragments_kJ_per_mol": 325, "their_relaxation_afterwards_kJ_per_mol": {"the rest": -8, "the ligand": -3}}, "ceilings_on_the_rate": {"method": "A rough ceiling, as no path was searched: the equilibrium constant, times the rate at which the two products would rejoin if every collision of hard spheres 5 Å across did so, and at most kT/h. A barrier to rejoining, a change of spin or the need to line up makes the real rate lower, perhaps by powers of ten. It's the forward rate alone, in the high-pressure limit, so a small molecule at a reactor's pressure can be far slower, and a surface far faster. The rates aren't checked against measurements, and an error of 10 kJ/mol changes one 8-fold at 300 °C. The methods share their entropies, whose error can be tenfold too, and isn't in the spread.", "200 °C": {"log10_of_the_rate_per_s": {"ωB97M-V": -11.1, "PBE0-D3(BJ)": -14.1, "r²SCAN-D4": -14.1, "ωB97M(2)": -13.8, "CCSD(T)": -12.4}, "spread_across_methods_in_powers_of_ten": 2.9, "in_ωB97M-V": {"set_by": "the products' parting", "ΔH_kJ_per_mol": 270, "log10_of_the_prefactor_of_exp(−ΔH/RT)_per_s": 18.7}}, "300 °C": {"log10_of_the_rate_per_s": {"ωB97M-V": -5.9, "PBE0-D3(BJ)": -8.3, "r²SCAN-D4": -8.4, "ωB97M(2)": -8.1, "CCSD(T)": -7.0}, "spread_across_methods_in_powers_of_ten": 2.4, "in_ωB97M-V": {"set_by": "the products' parting", "ΔH_kJ_per_mol": 270, "log10_of_the_prefactor_of_exp(−ΔH/RT)_per_s": 18.6}}, "400 °C": {"log10_of_the_rate_per_s": {"ωB97M-V": -2.3, "PBE0-D3(BJ)": -4.3, "r²SCAN-D4": -4.4, "ωB97M(2)": -4.1, "CCSD(T)": -3.2}, "spread_across_methods_in_powers_of_ten": 2.1, "in_ωB97M-V": {"set_by": "the products' parting", "ΔH_kJ_per_mol": 269, "log10_of_the_prefactor_of_exp(−ΔH/RT)_per_s": 18.6}}}, "species": [{"species": "Ir(EtCp)(CO)2", "name": "dicarbonyl(ethylcyclopentadienyl)iridium", "formula": "C9H9IrO2", "spin": "singlet", "spins_tried": ["singlet", "triplet"], "starts_relaxed": {"by the learned potential": 38, "by DFT, until clearly higher": 6}, "in_PBE0-D3(BJ)": {"bonds_to_the_centre": [{"ligand": "EtCp", "count": 1, "binds": "by 5 of its 5 possible donor atoms", "distances_Å": {"Ir–C": [2.237, 2.238, 2.275, 2.284, 2.295]}, "sum_of_those_bonds'_orders": 1.05, "ligand's_intrinsic_charge_e": -0.35}, {"ligand": "CO", "count": 2, "distances_Å": {"Ir–C": 1.843}, "bond_order": 1.13, "relaxed_force_constant_N_per_m": 441, "ligand's_intrinsic_charge_e": -0.13}], "angles_degrees": {"C–Ir–C": [88], "C–Ir–EtCp": [136]}, "centre's_charge_e": {"intrinsic": 0.62, "Bader": 0.54}, "dipole_moment_D": 4.15, "highest_filled_level_eV": -5.92, "orbital_gap_eV": 5.21, "zero_point_energy_kJ_per_mol": 415.8, "entropy_at_298_K_J_per_mol_K": 467, "strongest_harmonic_infrared_bands_[cm⁻¹,km/mol]": [[580, 33], [625, 25], [2069, 960], [2132, 951], [3133, 46]], "atoms_Å": "Ir 0.000 0.000 0.000; C 0.164 -2.276 0.105; C -1.117 -1.919 0.584; C -2.443 -2.361 0.059; C -2.494 -2.545 -1.447; C -0.909 -1.082 1.735; C 0.483 -0.974 1.998; C 1.148 -1.668 0.952; H 0.371 -2.886 -0.759; H -3.199 -1.636 0.371; H -2.706 -3.303 0.555; H -3.491 -2.854 -1.764; H -1.791 -3.311 -1.781; H -2.239 -1.614 -1.956; H -1.698 -0.651 2.332; H 0.944 -0.437 2.809; H 2.216 -1.764 0.839; C 1.194 0.785 -1.164; O 1.942 1.266 -1.888; C -1.155 1.389 -0.353; O -1.884 2.250 -0.562"}}, {"species": "Ir(EtCp)(CO)", "name": "carbonyl(ethylcyclopentadienyl)iridium", "formula": "C8H9IrO", "spin": "triplet", "⟨S²⟩_in_ωB97M-V": 2.006, "spins_tried": ["singlet", "triplet"], "electronic_energies_of_other_low_spins_over_this_one_kJ_per_mol": {"broken-symmetry singlet (a mixture of spins, with ⟨S²⟩ = 0.57 in ωB97M-V)": {"ωB97M-V": 5.8, "PBE0-D3(BJ)": 5.2, "r²SCAN-D4": 6.9, "ωB97M(2)": 2.3}}, "starts_relaxed": {"by the learned potential": 98, "by DFT, until clearly higher": 6}, "in_PBE0-D3(BJ)": {"bonds_to_the_centre": [{"ligand": "EtCp", "count": 1, "binds": "by 5 of its 5 possible donor atoms", "distances_Å": {"Ir–C": [2.224, 2.239, 2.249, 2.249, 2.25]}, "sum_of_those_bonds'_orders": 1.54, "ligand's_intrinsic_charge_e": -0.28}, {"ligand": "CO", "count": 1, "distances_Å": {"Ir–C": 1.845}, "bond_order": 1.24, "relaxed_force_constant_N_per_m": 414, "ligand's_intrinsic_charge_e": -0.18}], "angles_degrees": {"C–Ir–EtCp": [141]}, "centre's_charge_e": {"intrinsic": 0.46, "Bader": 0.35}, "centre's_intrinsic_spin_population": 1.26, "dipole_moment_D": 3.61, "highest_filled_level_eV": -5.47, "orbital_gap_eV": 2.75, "zero_point_energy_kJ_per_mol": 389.9, "entropy_at_298_K_J_per_mol_K": 438, "strongest_harmonic_infrared_bands_[cm⁻¹,km/mol]": [[827, 48], [2076, 1227], [3029, 21], [3054, 20], [3132, 45]], "atoms_Å": "Ir 0.000 0.000 0.000; C 1.637 0.436 -1.480; C 2.166 0.584 -0.164; C 2.784 1.808 0.425; C 2.162 3.113 -0.043; C 2.060 -0.691 0.476; C 1.487 -1.615 -0.445; C 1.219 -0.916 -1.653; H 1.555 1.218 -2.217; H 2.726 1.736 1.514; H 3.852 1.800 0.177; H 2.270 3.244 -1.121; H 2.644 3.963 0.441; H 1.097 3.137 0.193; H 2.391 -0.916 1.478; H 1.276 -2.655 -0.258; H 0.769 -1.333 -2.540; C -1.643 0.613 -0.574; O -2.640 1.001 -0.992"}}, {"species": "CO", "name": "carbon monoxide", "formula": "CO", "smiles": "[C-]#[O+]", "spin": "singlet"}], "notes_on_the_results": {"doubts": ["In ωB97M-V the broken-symmetry singlet (a mixture of spins, with ⟨S²⟩ = 0.57 in ωB97M-V) of Ir(EtCp)(CO) is only 6 kJ/mol higher, which is too little to be sure of its spin."]}, "run_times": ["search over shapes, conformers and spins, with the learned potential OrbMol-v2, 3 runs (2 to 21 atoms): 11 to 340 s each on 4 vCPUs (AMD EPYC, Intel Xeon).", "PBE0-D3(BJ) relaxations and vibrations, in the DFT code (21 atoms): 932 s on 16 vCPUs (AMD EPYC).", "single points in four functionals, with PBE0's charges and bond orders, in the DFT code (21 atoms): 142 s on 16 vCPUs (AMD EPYC).", "PBE0-D3(BJ) relaxations and vibrations, in the DFT code (19 atoms): 2,557 s on 8 vCPUs (AMD EPYC).", "single points in four functionals, with PBE0's charges and bond orders, in the DFT code, 2 runs (19 atoms): 974 to 1,265 s each on 8 vCPUs (Intel Xeon).", "PBE0-D3(BJ) relaxations and vibrations, in the DFT code (2 atoms): 6 s on 4 vCPUs (AMD EPYC).", "single points in four functionals, with PBE0's charges and bond orders, in the DFT code (2 atoms): 9 s on 4 vCPUs (AMD EPYC).", "PBE0 single points without and with spin–orbit coupling, in the DFT code, 2 runs (19 to 21 atoms): 19 to 80 s each on 8 vCPUs (AMD EPYC).", "CCSD(T) in a triple-zeta basis, and MP2 in a quadruple-zeta one, in the DFT code, 2 runs (19 to 21 atoms): 36 to 105 s each on one H200.", "PBE0 single points without and with spin–orbit coupling, in the DFT code (2 atoms): 3 s on 4 vCPUs (AMD EPYC).", "CCSD(T) in a triple-zeta basis, and MP2 in a quadruple-zeta one, in the DFT code (2 atoms): 3 s on 4 vCPUs (AMD EPYC).", "PBE0-D3(BJ) single points of the two unrelaxed fragments, in the DFT code (19 atoms): 26 s on 8 vCPUs (AMD EPYC)."]}